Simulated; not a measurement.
{"material": "Ir(111) on MgCO₃(10−14) (calcite structure)", "family": "metal films on oxides and halides", "design": {"metal": "Ir(111)", "substrate": "MgCO3(10-14)"}, "interface": "Ir(111) on MgCO₃(10−14) (calcite structure)", "metal_structure": "fcc", "model": "A clean film on a clean face, at 0 K. It is strained to a common cell with at least six of its atoms to a layer, and never to a smaller one or a multiple of that, even where the two lattices match, so it usually meets the face at many different sites. The work of adhesion is the work to part them, or twice the metal's surface energy if that is less. The contact angle follows from it by the Young–Dupré equation.", "method": "r²SCAN+rVV10 with PAW at 450 eV, in the DFT code. The learned potential PET-MAD searched for the face's reconstruction and the film's placing, and DFT relaxed the lowest that it found, with the ceramic's lower half held and the film's outer layers rigid. There is no dipole correction. Each material's crystal and surface energy, and an insulator's band edges, were calculated once beforehand, and aren't among this design's timed runs.", "check_against_measurements": {"summary": "The work of adhesion was compared with published wetting, mostly read at second hand (Harding 1970, Ogino 1973, Li 1992, Gladkikh 2015, and others). Nearly all is of liquid drops, whose works were divided by 0.78, the median ratio of the liquids' measured tensions to the calculated surface energies. On 46 pairs, changes were 0.73 J/m² off, against 0.84 for predicting none, but changes of substrate alone were no better than predicting none, and Fe, Co and Ni on silica came out about 1 J/m² too low. So the least change is supported only for a change of metal. A single contact angle, fitted to all pairs, does better, at 0.60. Pairs that reacted in the laboratory were left out, though some are allowed here, such as Ti on MgO. The angle was not scored, and the height and the barrier are unchecked. Three pairs that were found later, on Y₂O₃ and BaTiO₃, were missed by 0.4 to 0.6 J/m², and leave those figures nearly as they are. Only 16 of the listed crystals were compared, so the rest are unchecked, as are films of Sb, Bi and compounds.", "properties": {"work of adhesion": {"bar": "missed, with an error in a change of 0.73 J/m² where at most 0.45 was allowed, and 73% of signs right where 80% were needed", "least_change_taken_as_resolved": "0.8 J/m²"}}, "failed": {"a work of adhesion's change between two substrates": "an error in a change of 0.68 J/m², against a bar of 0.45 and 0.60 for predicting no change"}}, "work_of_adhesion_J_per_m2": 0.57, "work_to_part_J_per_m2": 0.57, "work_to_part_before_sides_relax_J_per_m2": 0.67, "work_to_part_by_PET_MAD_J_per_m2": 0.2, "given_back_as_sides_relax_J_per_m2": {"film": 0.02, "ceramic": 0.08}, "contact_angle_degrees": 144, "metal_surface_energy_J_per_m2": 2.91, "ceramic_surface_energy_mean_of_both_faces_J_per_m2": 0.78, "first_layer_above_highest_ceramic_atom_angstrom": 2.4, "first_layer_to_nearest_ceramic_atom": {"Ir–O": {"least_angstrom": 2.34, "mean_angstrom": 3.03, "film_atoms": 11, "film_atoms_near_the_least": 2, "near_means_within_angstrom": 0.35}, "Ir–Mg": {"least_angstrom": 3.3, "mean_angstrom": 3.65, "film_atoms": 11, "film_atoms_near_the_least": 5, "near_means_within_angstrom": 0.35}, "Ir–C": {"least_angstrom": 3.23, "mean_angstrom": 3.61, "film_atoms": 11, "film_atoms_near_the_least": 5, "near_means_within_angstrom": 0.35}}, "in_the_top_angstrom_of_a_cell_of_the_bare_face": "4 O, 2 C and 2 Mg", "area_angstrom2": 67.4, "film_principal_strains": [0.0247, -0.0612], "angle_as_laid_between_film_shortest_in_plane_bond_and_face_shortest_repeat_degrees": 14.7, "k_mesh": [4, 3, 1], "electron_barrier_with_HSE06_edges_eV": 3.44, "ceramic_HSE06_gap_on_its_mesh_eV": 7.18, "barrier_range_over_the_middle_atoms_eV": 0.1, "barrier_definition": "The bulk's HSE06 conduction edge, lined up on the electrostatic potential at the slab's middle atoms, less the slab's r²SCAN+rVV10 Fermi level. The range is the span of those atoms' line-ups. That span is between single sites of a thin, relaxed slab, and isn't the mean's error. In 173 test designs the innermost atoms alone moved the mean by at most about 0.25 eV.", "bulk_HSE06_and_r2SCAN_edges_seconds_on_16_CPUs": 46, "crystals": ["MgCO₃ is indexed in R-3c, with a = 4.626 Å, c = 14.847 Å, as DFT relaxed it. It started from the Crystallography Open Database's entry 9000971, which PET-MAD relaxed first."], "structure_relaxed_by_PET_MAD": {"cell_angstrom": [[-6.146, -3.904, 0.0], [4.961, -7.809, 0.0], [0.0, 0.0, 29.804]], "elements": ["O", "O", "O", "O", "Mg", "Mg", "C", "C", "Mg", "Mg", "O", "O", "C", "C", "O", "O", "O", "O", "O", "O", "O", "O", "O", "O", "Mg", "Mg", "C", "C", "Mg", "Mg", "C", "C", "O", "O", "O", "O", "O", "O", "O", "O", "O", "O", "O", "O", "Mg", "Mg", "C", "C", "Mg", "Mg", "C", "C", "O", "O", "O", "O", "O", "O", "O", "O", "O", "O", "O", "O", "Mg", "Mg", "C", "C", "Mg", "Mg", "C", "C", "O", "O", "O", "O", "O", "O", "O", "O", "Ir", "Ir", "Ir", "Ir", "Ir", "Ir", "Ir", "Ir", "Ir", "Ir", "Ir", "Ir", "Ir", "Ir", "Ir", "Ir", "Ir", "Ir", "Ir", "Ir", "Ir", "Ir", "Ir", "Ir", "Ir", "Ir", "Ir", "Ir", "Ir", "Ir", "Ir", "Ir", "Ir", "Ir", "Ir", "Ir", "Ir", "Ir", "Ir", "Ir", "Ir", "Ir", "Ir", "Ir"], "positions_angstrom": [[-2.6, -3.544, 5.5], [-0.12, -7.448, 5.5], [1.239, -2.798, 5.5], [3.719, -6.702, 5.5], [-1.781, -6.651, 6.334], [-4.261, -2.746, 6.334], [-1.545, -3.673, 6.169], [0.936, -7.577, 6.169], [1.256, -4.64, 6.333], [3.736, -8.545, 6.333], [-5.265, -4.589, 6.12], [-2.785, -8.493, 6.12], [-4.575, -5.692, 6.169], [-2.095, -9.597, 6.169], [-0.839, -4.767, 6.12], [1.641, -8.671, 6.12], [-3.526, -5.728, 6.952], [-1.046, -9.633, 6.952], [-1.131, -2.708, 6.953], [1.349, -6.612, 6.953], [1.178, -3.957, 8.246], [3.659, -7.862, 8.246], [-3.675, -3.108, 8.247], [-1.194, -7.012, 8.247], [-0.565, -3.082, 8.938], [1.916, -6.986, 8.938], [2.228, -4.06, 8.981], [4.709, -7.964, 8.981], [-3.623, -5.058, 8.938], [-1.143, -8.962, 8.938], [-0.841, -6.018, 8.982], [-3.321, -2.114, 8.982], [-1.53, -4.935, 8.958], [0.95, -8.84, 8.958], [0.436, -1.239, 8.958], [2.916, -5.144, 8.958], [-2.282, -2.211, 9.723], [0.198, -6.115, 9.723], [-3.564, -6.983, 9.723], [-1.084, -10.888, 9.723], [0.05, -3.451, 10.951], [2.53, -7.37, 10.939], [-3.699, -4.346, 10.954], [-1.222, -8.248, 10.942], [-2.971, -7.37, 11.679], [-5.438, -3.463, 11.679], [-2.67, -4.443, 11.706], [-0.193, -8.345, 11.694], [0.11, -5.41, 11.677], [2.582, -9.318, 11.685], [0.396, -2.484, 11.712], [2.881, -6.395, 11.687], [-0.292, -1.399, 11.746], [2.19, -5.312, 11.72], [-1.979, -5.526, 11.731], [0.492, -9.433, 11.731], [1.437, -2.593, 12.463], [3.928, -6.496, 12.431], [-2.324, -3.454, 12.456], [0.16, -7.357, 12.439], [-4.829, -3.825, 13.727], [-2.462, -7.744, 13.712], [0.03, -4.707, 13.7], [2.476, -8.68, 13.734], [-1.73, -3.804, 14.386], [0.777, -7.726, 14.37], [1.024, -4.802, 14.505], [3.555, -8.686, 14.454], [-4.775, -5.815, 14.397], [-2.286, -9.678, 14.343], [-1.999, -6.76, 14.42], [-4.484, -2.88, 14.522], [-2.699, -5.672, 14.509], [-0.193, -9.59, 14.571], [-0.727, -1.979, 14.559], [1.746, -5.865, 14.545], [-3.436, -3.041, 15.258], [-0.897, -6.863, 15.017], [1.295, -3.796, 15.266], [3.938, -7.641, 15.046], [1.199, -3.943, 17.545], [0.414, -6.449, 17.72], [2.317, -8.216, 17.697], [-0.746, -2.197, 17.706], [-2.279, -7.162, 17.712], [-0.383, -8.93, 17.704], [1.534, -10.693, 17.534], [-1.51, -4.682, 17.706], [3.099, -5.743, 17.716], [-1.147, -11.424, 17.673], [-4.171, -5.377, 17.721], [0.788, -2.501, 19.884], [0.025, -4.971, 19.892], [1.921, -6.761, 19.915], [3.837, -8.538, 19.915], [-2.673, -5.695, 19.926], [-0.756, -7.468, 19.915], [1.158, -9.251, 19.872], [-1.91, -3.213, 19.884], [-3.458, -8.176, 19.889], [-1.538, -9.956, 19.908], [0.374, -11.72, 19.881], [0.397, -1.041, 22.09], [-0.377, -3.526, 22.09], [1.534, -5.3, 22.09], [3.446, -7.075, 22.09], [-3.063, -4.236, 22.09], [-1.152, -6.01, 22.09], [0.76, -7.785, 22.09], [2.672, -9.56, 22.09], [-3.838, -6.72, 22.09], [-1.926, -8.495, 22.09], [-0.014, -10.27, 22.09], [1.155, -3.881, 24.304], [0.381, -6.365, 24.304], [2.293, -8.14, 24.304], [-0.756, -2.106, 24.304], [-2.305, -7.075, 24.304], [-0.393, -8.85, 24.304], [1.518, -10.625, 24.304], [-1.531, -4.591, 24.304], [3.067, -5.655, 24.304], [-1.168, -11.335, 24.304], [-4.217, -5.3, 24.304]]}, "structure_relaxed_by_DFT": {"cell_angstrom": [[-6.146, -3.904, 0.0], [4.961, -7.809, 0.0], [0.0, 0.0, 29.804]], "elements": ["O", "O", "O", "O", "Mg", "Mg", "C", "C", "Mg", "Mg", "O", "O", "C", "C", "O", "O", "O", "O", "O", "O", "O", "O", "O", "O", "Mg", "Mg", "C", "C", "Mg", "Mg", "C", "C", "O", "O", "O", "O", "O", "O", "O", "O", "O", "O", "O", "O", "Mg", "Mg", "C", "C", "Mg", "Mg", "C", "C", "O", "O", "O", "O", "O", "O", "O", "O", "O", "O", "O", "O", "Mg", "Mg", "C", "C", "Mg", "Mg", "C", "C", "O", "O", "O", "O", "O", "O", "O", "O", "Ir", "Ir", "Ir", "Ir", "Ir", "Ir", "Ir", "Ir", "Ir", "Ir", "Ir", "Ir", "Ir", "Ir", "Ir", "Ir", "Ir", "Ir", "Ir", "Ir", "Ir", "Ir", "Ir", "Ir", "Ir", "Ir", "Ir", "Ir", "Ir", "Ir", "Ir", "Ir", "Ir", "Ir", "Ir", "Ir", "Ir", "Ir", "Ir", "Ir", "Ir", "Ir", "Ir", "Ir"], "positions_angstrom": [[-2.6, -3.544, 5.5], [-0.12, -7.448, 5.5], [1.239, -2.798, 5.5], [3.719, -6.702, 5.5], [-1.781, -6.651, 6.334], [-4.261, -2.746, 6.334], [-1.545, -3.673, 6.169], [0.936, -7.577, 6.169], [1.256, -4.64, 6.333], [3.736, -8.545, 6.333], [-5.265, -4.589, 6.12], [-2.785, -8.493, 6.12], [-4.575, -5.692, 6.169], [-2.095, -9.597, 6.169], [-0.839, -4.767, 6.12], [1.641, -8.671, 6.12], [-3.526, -5.728, 6.952], [-1.046, -9.633, 6.952], [-1.131, -2.708, 6.953], [1.349, -6.612, 6.953], [1.178, -3.957, 8.246], [3.659, -7.862, 8.246], [-3.675, -3.108, 8.247], [-1.194, -7.012, 8.247], [-0.565, -3.082, 8.938], [1.916, -6.986, 8.938], [2.228, -4.06, 8.981], [4.709, -7.964, 8.981], [-3.623, -5.058, 8.938], [-1.143, -8.962, 8.938], [-0.841, -6.018, 8.982], [-3.321, -2.114, 8.982], [-1.53, -4.935, 8.958], [0.95, -8.84, 8.958], [0.436, -1.239, 8.958], [2.916, -5.144, 8.958], [-2.282, -2.211, 9.723], [0.198, -6.115, 9.723], [-3.564, -6.983, 9.723], [-1.084, -10.888, 9.723], [0.056, -3.452, 10.931], [2.536, -7.371, 10.921], [-3.699, -4.342, 10.933], [-1.222, -8.246, 10.92], [-2.968, -7.371, 11.689], [-5.434, -3.465, 11.699], [-2.665, -4.443, 11.686], [-0.188, -8.345, 11.671], [0.112, -5.404, 11.689], [2.586, -9.315, 11.696], [0.4, -2.481, 11.694], [2.885, -6.391, 11.671], [-0.29, -1.396, 11.712], [2.192, -5.309, 11.684], [-1.976, -5.527, 11.694], [0.497, -9.433, 11.696], [1.436, -2.587, 12.447], [3.926, -6.49, 12.417], [-2.316, -3.458, 12.437], [0.167, -7.359, 12.412], [-4.819, -3.829, 13.686], [-2.452, -7.756, 13.669], [0.03, -4.706, 13.66], [2.488, -8.667, 13.689], [-1.715, -3.826, 14.395], [0.794, -7.731, 14.357], [1.035, -4.799, 14.458], [3.57, -8.689, 14.41], [-4.771, -5.801, 14.414], [-2.29, -9.668, 14.361], [-1.99, -6.761, 14.37], [-4.468, -2.872, 14.472], [-2.692, -5.674, 14.438], [-0.185, -9.586, 14.509], [-0.723, -1.987, 14.505], [1.752, -5.866, 14.481], [-3.423, -3.023, 15.203], [-0.889, -6.861, 14.965], [1.308, -3.8, 15.22], [3.962, -7.651, 15.006], [1.184, -3.953, 17.567], [0.389, -6.45, 17.651], [2.31, -8.202, 17.636], [-0.764, -2.194, 17.636], [-2.294, -7.153, 17.657], [-0.399, -8.931, 17.636], [1.533, -10.689, 17.543], [-1.523, -4.679, 17.635], [3.094, -5.736, 17.636], [-1.17, -11.425, 17.626], [-4.186, -5.372, 17.633], [0.781, -2.493, 19.814], [0.01, -4.972, 19.812], [1.909, -6.757, 19.84], [3.82, -8.538, 19.844], [-2.686, -5.695, 19.847], [-0.767, -7.465, 19.851], [1.14, -9.244, 19.803], [-1.918, -3.21, 19.818], [-3.468, -8.177, 19.825], [-1.548, -9.952, 19.83], [0.364, -11.722, 19.81], [0.385, -1.04, 22.029], [-0.39, -3.525, 22.029], [1.522, -5.299, 22.029], [3.434, -7.074, 22.029], [-3.076, -4.235, 22.029], [-1.164, -6.009, 22.029], [0.748, -7.784, 22.029], [2.659, -9.559, 22.029], [-3.85, -6.719, 22.029], [-1.938, -8.494, 22.029], [-0.027, -10.269, 22.029], [1.143, -3.88, 24.243], [0.368, -6.364, 24.243], [2.28, -8.139, 24.243], [-0.769, -2.105, 24.243], [-2.318, -7.074, 24.243], [-0.406, -8.849, 24.243], [1.506, -10.624, 24.243], [-1.543, -4.59, 24.243], [3.054, -5.654, 24.243], [-1.18, -11.334, 24.243], [-4.229, -5.3, 24.243]]}, "run_times": ["search of a film's placings with PET-MAD (124 atoms): 94 s on 16 vCPUs (AMD EPYC).", "r²SCAN+rVV10 relaxation of a slab, 5 runs (44 to 124 atoms): 38 to 935 s each on 16 vCPUs (AMD EPYC, Intel Xeon).", "r²SCAN+rVV10 levels of a slab (124 atoms): 79 s on 16 vCPUs (AMD EPYC)."]}